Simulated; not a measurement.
{"fragment": "CO", "formula": "CO", "face": "Rh(211)", "about": "Part of a network of reactions for the thermal atomic layer deposition of Rh on itself. The slab was cut from the crystal at rev-vdW-DF2's lattice (a = 3.811 Å), and is 8.4 Å thick, with its lowest 50% of atoms held. It has (111) terraces three atoms wide, between (100) steps. In rev-vdW-DF2's tests of this slab with Cl, CO and an adatom, a finer k-mesh than the energies' moved an energy of adsorption by up to 0.02 eV (1.3%), a wider cell (where the site was the same) by 0.006 eV (0.4%), and more held layers by 0.03 eV (1.7%), where the percentages are of those energies' mean size. The clean slab has no moment in rev-vdW-DF2, but r²SCAN+rVV10 has a magnetic state that is 2 meV an atom lower, which isn't used.", "method": "Plane-wave PAW DFT. rev-vdW-DF2 made the structures and vibrations, from starts that learned potentials proposed, and r²SCAN+rVV10, optB88-vdW and RPBE are single points on those structures. optB88-vdW is close kin to rev-vdW-DF2, so their agreement shows little, and RPBE has no dispersion, so it binds large fragments too weakly. A star marks what is adsorbed. Each fragment is alone in its cell on a clean face, where a film that grows is crowded and rough. Energies are electronic, with no zero-point energy unless they say so. The slab is Rh72, with its lowest 36 atoms held, in a cell of 1.07 nm² by 25 Å, with a dipole correction. Its k-mesh is 2×2 shifted for structures and 3×3 for energies, which are extrapolated from a Gaussian smearing of 0.2 eV. Each energy had a search for lower electronic states. rev-vdW-DF2's also tested for a magnet, and the other methods have spin only where it found one. Free molecules and solids were relaxed in rev-vdW-DF2 too, in cells and meshes of their own, and each method has one cutoff for them and the slab. Atoms count as bonded within 1.22 times the sum of their covalent radii plus 0.1 Å, and hollows of different stacking aren't told apart. Wavenumbers are with the slab held still, so by the reduced mass the stretch of a bond to one of its atoms is too low, by up to about half where that atom is much the lighter.", "search": "The learned potential PET-MAD relaxed 40 starts, which were made by docking it at random sites. It then tried 16 changes to the lowest. Another learned potential relaxed 48 more starts. DFT relaxed 5 of the proposed structures.", "known_errors": ["Against 9 binding energies of H, O and small molecules on Ru, Rh and Ir, derived from measurements, the mean absolute error was 0.33 eV (29% of the mean size) in rev-vdW-DF2, 0.49 (43%) in r²SCAN+rVV10, 0.33 (29%) in optB88-vdW and 0.29 (25%) in RPBE. In rev-vdW-DF2, all of them were too strong. RPBE's error is mostly that of NH₃ and two alkanes, which it binds too weakly or not at all. In rev-vdW-DF2, 7 differences between them of over 0.2 eV (0.61 on average) were 25% off, and 100% had the right sign. So rev-vdW-DF2 missed our pass mark (0.2 eV and 25%, with differences under 50% off and 85% right in sign). Trends between faces are barely tested. No measured case had a halogen, a precursor or a large ligand, or was on Mo or a compound.", "A random 75 early fragments were searched again, about three times as hard and from another seed. In rev-vdW-DF2 that found a state over 0.1 eV lower (3% of a mean formation energy) in 6 of them, by at most 0.8 eV. The larger ones among them had had about 50 to 65 starts on PET-MAD, where later ones have 112."], "adsorption_energy_eV": {"reaction": "CO(g) → CO*", "rev-vdW-DF2": -2.17, "r²SCAN+rVV10": -2.37, "optB88-vdW": -2.11, "RPBE": -1.76, "range": "0.61 eV, 29% of their mean size (0.26 eV without RPBE)", "signs": "agree"}, "formation_energy_eV": {"reaction": "CH4(g) + H2O(g) → CO* + 3 H2(g)", "rev-vdW-DF2": 0.58, "r²SCAN+rVV10": 0.7, "optB88-vdW": 0.52, "RPBE": 0.96, "range": "0.44 eV, 64% of their mean size (0.18 eV without RPBE)", "signs": "agree"}, "desorption": {"about": "Whole, by detailed balance with an ideal gas, assuming that every collision sticks with no barrier, on 15 sites a nm². It may react sooner. The adsorbate's atoms vibrate harmonically on a rigid slab, with imaginary modes and those under 50 cm⁻¹ raised to that, which understates the entropy of what is loosely bound.", "°C": [200, 300, 400], "rev-vdW-DF2_zero_point_change_on_adsorbing_eV": 0.06, "free_energy_of_adsorption_at_10_Pa_eV": {"rev-vdW-DF2": [-1.02, -0.79, -0.56], "r²SCAN+rVV10": [-1.22, -0.99, -0.76], "optB88-vdW": [-0.96, -0.73, -0.5], "RPBE": [-0.6, -0.37, -0.15]}, "log10_rate_constant_per_s": {"rev-vdW-DF2": [-6.7, -2.8, -0.1], "r²SCAN+rVV10": [-8.8, -4.5, -1.6], "optB88-vdW": [-6.1, -2.3, 0.3], "RPBE": [-2.3, 0.9, 3.0], "range": [6.5, 5.4, 4.6], "range_without_RPBE": [2.7, 2.2, 1.9]}}, "in_rev-vdW-DF2": {"bonded": "C to 2 Rh", "bonds_to_the_slab_Å": {"C1–Rh(s)": [2.01, 2.01]}, "own_bonds_Å": {"C1–O2": 1.17}, "bader_charge_e": -0.25, "bader_charges_e": {"C1": 0.81, "O2": -1.06}, "work_function_eV": {"clean": 5.15, "with_it": 5.5}, "d_band_centre_of_the_bonded_atoms_when_clean_eV": -1.6, "largest_move_of_a_slab_atom_Å": 0.06, "wavenumbers_cm-1": "37 165 285 349 360 1833", "poses_and_their_eV_above_it_on_the_structures_mesh": [["C to 2 Rh", 0.0], ["C to 3 Rh", 0.06], ["C to 1 Rh", 0.11], ["C to 2 Rh", 0.15]], "structure_Å": "C1 0.00 0.00 1.41; O2 0.32 0.39 2.47; Rh(s) -1.45 0.33 0.06; Rh(s) 0.61 -1.35 0.06"}, "run_times": ["a search for a fragment's poses with the learned potential PET-MAD (74 atoms): 110 s on 16 vCPUs (AMD EPYC).", "relaxations with a learned potential, and not DFT (74 atoms): 6 s on one shared H100.", "rev-vdW-DF2 relaxation of a slab, 6 runs (72 to 74 atoms): 34 to 281 s each on 16 vCPUs (AMD EPYC, Intel Xeon).", "rev-vdW-DF2 single point on a slab, with a search for lower electronic states, 4 runs (72 to 74 atoms): 25 to 989 s each on 16 vCPUs (AMD EPYC, Intel Xeon).", "r²SCAN+rVV10 single point on a slab, with a search for lower electronic states, 2 runs (72 to 74 atoms): 122 to 351 s each on 16 vCPUs (AMD EPYC, Intel Xeon).", "optB88-vdW single point on a slab, with a search for lower electronic states, 2 runs (72 to 74 atoms): 38 to 58 s each on 16 vCPUs (AMD EPYC).", "RPBE single point on a slab, with a search for lower electronic states, 2 runs (72 to 74 atoms): 29 to 100 s each on 16 vCPUs (AMD EPYC, Intel Xeon).", "rev-vdW-DF2 force constants of an adsorbate by finite differences in the DFT code (74 atoms): 187 s on 16 vCPUs (AMD EPYC)."]}